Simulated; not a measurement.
{"step": "Si–O + H₂O → Si–OH + H–O", "site": "one of the stack's own Si–O bonds", "place": "2.1 Å into the amorphous SiO₂ from interface 1, amorphous InGaZnO₄ under amorphous SiO₂", "stack": "amorphous SiO₂ on amorphous InGaZnO₄ (model 2)", "series": ["the reactions of one bond (at Si168–O207, one of the stack's own Si–O bonds) in a stack of amorphous SiO₂ on amorphous InGaZnO₄ (model 2), by the reagent", "the step X–Y + H₂O → X–OH + H–Y (X and Y are the bond's own atoms), at the bonds of one interface in a stack of amorphous SiO₂ on amorphous InGaZnO₄ (model 2), at interface 1, amorphous InGaZnO₄ under amorphous SiO₂"], "model": "The clean cell has 245 atoms and is 11.0 × 11.0 Å in the plane. It repeats 14 Å of amorphous InGaZnO₄ and 13 Å of amorphous SiO₂, with no vacuum. The periodic stack has 14 Å of amorphous InGaZnO₄ and 13 Å of amorphous SiO₂, with two abrupt interfaces and no hydrogen. Both glasses were melted and quenched together, with walls to keep their cations from mixing, on the learned potential NEP89, and then annealed on the learned potential PET-MAD, while a restraint kept the layers from polarising along the normal. This one was chosen from 8 that r²SCAN relaxed, by their energies, gaps, built-in fields and odd coordinations. r²SCAN aged it by keeping whichever of 280 local disturbances lowered it, and relaxed its atoms and its period at a fixed area. It is one model of many possible local structures.", "method": "Plane-wave PAW DFT in our DFT code, with waves that fade out about a cutoff of 510 eV and end at 561, the one k-point (¼, ¼, ¼) and 0.01 eV of Gaussian smearing. A model of springs sketched routes for this step, with its possible partners and the sides from which they meet. A learned potential followed those, and proposed 2 routes. The meta-GGA r²SCAN took a single point at each one's top, and relaxed the ends of each, with all atoms free in a fixed lattice. It ran a climbing-image nudged elastic band of five inner images on 1 of them. The screened hybrid HSE06 then relaxed that route's ends and band again. The values in the double range-separated hybrid HISS are single points on HSE06's structures. The values in r²SCAN+rVV10 and the GGA RPBE are single points on r²SCAN's structures. The periodic images of each stage's fitted dipole are removed by this study's own model of layered dielectrics. Every functional's start, top and end were solved with a search for lower electronic states. This is one step at one site of one model, and another mechanism can be lower. The energies have no vibrations, tunnelling or temperature.", "known_errors": "Against 10 measured activation energies of H₂'s reaction with dangling bonds and of the H's loss, with zero-point terms, HSE06 was 0.35 eV off on average (16% of their size). That missed our marks, but beat predicting no change between like cases. The others' mean misses were: HISS 0.36 eV (17%), r²SCAN 0.39 eV (18%). At the Si and Ge of a channel, its barriers counted from H₂ in the gas were on average 0.33 eV too low (21%), and its energies to free an H atom 0.48 eV too high (18%). Some of the measured barriers count from H₂ dissolved in the oxide, which could move that first error by 0.1 eV (6%) either way. Those are all in Si, SiGe, SiC or SiO₂, and no other material's, passivant's or step's energy was checked. In 162 cases drawn at random, a wider search from another seed found a top over 0.1 eV lower in r²SCAN for 11, by up to 1.05 eV (65% of its barrier). In 124 cases, VASP's r²SCAN barrier on the same structures differed by 0.01 eV on average (0.9%).", "notes": ["In HSE06 and r²SCAN an atom over 5 Å away moves by over 0.4 Å between the ends, so the energies may include a change in the stack itself."], "conventions": "The reaction energy is the end's less the start's. Each is this route's own local minimum, with the reactants or the products side by side, and their lowest form can lie well under it. Atoms keep their numbers in the clean stack, but for added ones and the site's own H, which follow those, and z runs across the layers. Each near atom is given in one periodic image, so a bond may cross the cell's edge. An IAO charge is an atom's charge in our DFT code's intrinsic atomic orbitals.", "bonds_in_HSE06": {"broken": ["In28–O207", "In34–O192", "In36–O87", "Si168–O207", "O246–H248"], "formed": ["In36–O192", "Si168–O246", "O207–H248"]}, "barrier_eV": {"HSE06": 1.61, "HISS": 1.69, "r²SCAN": 1.68, "r²SCAN+rVV10": 1.69, "RPBE": 1.47}, "reverse_barrier_eV": {"HSE06": 1.05, "HISS": 1.08, "r²SCAN": 1.13, "r²SCAN+rVV10": 1.14, "RPBE": 1.02}, "reaction_energy_eV": {"HSE06": 0.56, "HISS": 0.61, "r²SCAN": 0.55, "r²SCAN+rVV10": 0.55, "RPBE": 0.44}, "eV over the neutral site alone and H₂O in the gas": {"start": {"HSE06": 0.08, "HISS": 0.02, "r²SCAN": -0.2, "r²SCAN+rVV10": -0.43, "RPBE": 0.6}, "top": {"HSE06": 1.69, "HISS": 1.71, "r²SCAN": 1.48, "r²SCAN+rVV10": 1.27, "RPBE": 2.07}, "end": {"HSE06": 0.64, "HISS": 0.62, "r²SCAN": 0.35, "r²SCAN+rVV10": 0.12, "RPBE": 1.05}}, "agreement_of_the_functionals": {"spread_of_the_barrier": "0.22 eV, or 14% of HSE06's barrier", "all_give_the_reaction_energy_one_sign": true}, "paths": {"HSE06": {"distance_along_it_angstrom": [0.0, 2.4, 2.63, 4.84, 7.16, 9.26, 11.66], "uncorrected_energy_eV": [0.0, 0.26, 0.27, 0.73, 1.61, 1.09, 0.56], "lengths_angstrom": {"In28–O207": [2.27, 2.22, 2.21, 2.2, 2.05, 2.24, 2.97], "In34–O192": [2.38, 2.36, 2.37, 2.74, 2.58, 2.55, 3.09], "In36–O87": [2.37, 2.44, 2.44, 2.54, 2.58, 2.61, 2.73], "In36–O192": [2.96, 3.0, 2.98, 2.53, 2.81, 2.87, 2.39], "Si168–O207": [1.72, 1.74, 1.74, 1.82, 2.9, 3.18, 3.21], "Si168–O246": [3.07, 2.89, 2.89, 2.33, 1.83, 1.68, 1.69], "O207–H248": [3.61, 3.27, 3.25, 2.62, 1.67, 0.97, 0.97], "O246–H248": [0.97, 0.96, 0.96, 0.96, 0.99, 2.01, 2.93]}}, "r²SCAN": {"distance_along_it_angstrom": [0.0, 2.25, 4.11, 6.4, 8.47, 10.54, 12.77], "uncorrected_energy_eV": [0.0, 0.25, 0.24, 0.97, 1.68, 1.02, 0.55], "lengths_angstrom": {"In28–O207": [2.28, 2.25, 2.23, 2.19, 2.07, 2.26, 2.93], "In34–O192": [2.39, 2.38, 2.49, 2.88, 2.83, 2.77, 3.11], "In36–O87": [2.35, 2.37, 2.45, 2.56, 2.58, 2.6, 2.7], "In36–O192": [2.96, 3.02, 2.81, 2.42, 2.57, 2.64, 2.37], "Si168–O207": [1.72, 1.73, 1.73, 1.93, 2.94, 3.18, 3.22], "Si168–O246": [3.09, 3.11, 3.12, 2.11, 1.82, 1.69, 1.69], "O207–H248": [3.62, 2.82, 3.01, 2.52, 1.62, 0.97, 0.97], "O246–H248": [0.97, 0.96, 0.97, 0.97, 1.0, 2.12, 2.94]}}}, "hydrogen's_vibrations_in_r²SCAN": {"moving_atoms_with_all_others_held": ["H248"], "harmonic_modes_per_cm": {"start": [701, 1094, 3537], "top": [785, 990, 3093], "end": [695, 970, 3398]}, "note": "The top's unstable mode needs atoms that are held here, so it isn't among these, and the top's zero-point term keeps a mode too many.", "zero_point_energy_to_add_eV": {"barrier": {"H": -0.029, "D": -0.02}, "reverse_barrier": {"H": -0.012, "D": -0.009}, "reaction_energy": {"H": -0.017, "D": -0.012}}}, "rates": {"about": "Estimates as (kT/h) exp(−barrier/kT), with any zero-point term above, and with no entropy or tunnelling. They are for atoms that already lie as at that end, so the supply of a reactant isn't in them. A barrier under 0.15 eV has none, nor has a path with no top between its ends, or an end that is held or that lies over a dip. The isotope ratio is from the harmonic partition functions of the modes above. An error of 0.1 eV is a factor of 18 at 125 °C, and of 6 at 400 °C.", "forward at 125 °C": {"log10_per_second": {"HSE06": -7.1, "HISS": -8.1, "r²SCAN": -8.0, "r²SCAN+rVV10": -8.1, "RPBE": -5.3}, "spread_in_decades": 2.8, "rate_over_that_with_D_for_every_moving_H": 1.3}, "forward at 400 °C": {"log10_per_second": {"HSE06": 1.3, "HISS": 0.7, "r²SCAN": 0.8, "r²SCAN+rVV10": 0.7, "RPBE": 2.4}, "spread_in_decades": 1.7, "rate_over_that_with_D_for_every_moving_H": 1.2}, "reverse at 125 °C": {"log10_per_second": {"HSE06": -0.2, "HISS": -0.6, "r²SCAN": -1.2, "r²SCAN+rVV10": -1.4, "RPBE": 0.2}, "spread_in_decades": 1.6, "rate_over_that_with_D_for_every_moving_H": 1.1}, "reverse at 400 °C": {"log10_per_second": {"HSE06": 5.4, "HISS": 5.2, "r²SCAN": 4.8, "r²SCAN+rVV10": 4.7, "RPBE": 5.6}, "spread_in_decades": 0.9, "rate_over_that_with_D_for_every_moving_H": 1.1}}, "electrons_in_HSE06": {"gap of amorphous InGaZnO₄, eV": 2.62, "start": {"iao_charges": {"O246": -0.72, "H247": 0.38, "H248": 0.4, "Si168": 1.81, "O207": -0.87}}, "top": {"iao_charges": {"O246": -0.64, "H247": 0.44, "H248": 0.41, "Si168": 1.81, "O207": -0.93}}, "end": {"iao_charges": {"O246": -0.77, "H247": 0.41, "H248": 0.39, "Si168": 1.79, "O207": -0.83}}}, "ends_in_HSE06": {"start": [{"atom": "O246", "bonds_angstrom": {"H248": 0.967, "H247": 0.981, "In28": 2.296}, "bond_angles_degrees": [106.0, 110.0, 117.5]}, {"atom": "H247", "bonds_angstrom": {"O246": 0.981}}, {"atom": "H248", "bonds_angstrom": {"O246": 0.967}}, {"atom": "Si168", "bonds_angstrom": {"O218": 1.589, "O134": 1.591, "O193": 1.602, "O207": 1.72}, "bond_angles_degrees": [103.0, 104.3, 106.1, 113.7, 114.2, 115.2]}, {"atom": "O207", "bonds_angstrom": {"Si153": 1.666, "Si168": 1.72, "In28": 2.27}, "bond_angles_degrees": [112.9, 115.6, 127.8]}], "end": [{"atom": "O246", "bonds_angstrom": {"H247": 0.972, "Si168": 1.693, "In28": 2.156}, "bond_angles_degrees": [113.0, 116.7, 124.8]}, {"atom": "H247", "bonds_angstrom": {"O246": 0.972}}, {"atom": "H248", "bonds_angstrom": {"O207": 0.971}}, {"atom": "Si168", "bonds_angstrom": {"O134": 1.571, "O193": 1.605, "O218": 1.608, "O246": 1.693}, "bond_angles_degrees": [105.0, 105.2, 107.4, 108.4, 109.6, 120.1]}, {"atom": "O207", "bonds_angstrom": {"H248": 0.971, "Si153": 1.616}, "bond_angles_degrees": [120.3]}]}, "near_atoms_in_HSE06_angstrom": {"start": {"H248": [-2.38, 0.87, -1.04], "O246": [-1.51, 0.49, -0.83], "H247": [-1.66, -0.47, -0.71], "O207": [0.96, -0.44, -0.64], "O182": [0.64, 0.46, 1.85], "Si153": [1.66, 0.37, 0.64], "Si168": [0.26, -2.01, -0.62], "In28": [0.19, 0.85, -2.33], "O193": [0.22, -2.41, 0.93], "O180": [-0.78, 2.64, -1.84], "O116": [-1.58, -1.16, 2.48], "O218": [1.2, -2.93, -1.5], "O120": [-0.41, -0.88, -3.28], "O134": [-1.28, -2.03, -1.03], "O195": [2.06, 1.86, 0.17], "Si143": [-0.94, -2.58, 2.04], "Si145": [0.8, 1.12, 3.33], "O185": [2.93, -0.46, 1.11], "O241": [2.14, 2.0, -2.35], "O95": [-3.48, 1.85, 1.42], "O204": [-4.19, 0.75, -1.0], "In36": [-2.03, -2.19, -2.91], "Si154": [2.67, -3.37, -2.03], "O136": [3.65, -3.2, -0.73], "Si164": [-4.65, 1.56, 0.35], "O233": [-3.64, -0.8, -3.09], "Si157": [-4.86, -0.2, -2.18], "O102": [5.0, -1.89, 1.25], "Si156": [5.01, -2.46, -0.26], "O76": [-3.25, 2.06, -3.92], "O192": [-0.55, -4.75, -3.04], "O177": [5.3, -1.26, -1.29], "O87": [-2.87, -4.15, -1.89], "In34": [1.4, 5.39, -4.1]}, "top, those over 0.1 Å from the start": {"H248": [0.0, 0.0, 0.0], "O246": [-0.77, -0.53, -0.31], "H247": [-1.46, -0.55, 0.38], "O207": [1.47, 0.17, -0.77], "O182": [0.9, 0.61, 1.69], "Si153": [2.05, 0.84, 0.55], "Si168": [-0.19, -2.22, -0.68], "In28": [0.55, 0.92, -2.45], "O193": [0.09, -2.66, 0.83], "O180": [-0.79, 2.38, -1.71], "O116": [-1.58, -1.2, 2.33], "O218": [1.06, -2.45, -1.62], "O120": [-0.59, -0.75, -3.17], "O134": [-1.6, -2.68, -1.14], "O195": [2.28, 2.42, 0.32], "Si143": [-0.99, -2.69, 2.02], "Si145": [0.89, 1.14, 3.22], "O185": [3.36, 0.15, 1.08], "O241": [2.27, 2.3, -2.34], "O95": [-3.38, 2.12, 1.23], "O204": [-4.03, 0.62, -1.03], "In36": [-2.12, -2.23, -3.01], "Si154": [2.46, -3.2, -2.06], "O136": [3.4, -3.04, -0.74], "Si164": [-4.52, 1.4, 0.32], "O233": [-3.77, -0.93, -3.21], "O102": [4.75, -2.01, 1.28], "Si156": [4.85, -2.56, -0.24], "O192": [-0.8, -4.71, -3.04], "O177": [5.43, -1.44, -1.26], "O87": [-3.23, -4.33, -2.0]}, "end, those over 0.1 Å from the start": {"H248": [2.54, -1.13, -0.56], "O246": [-0.25, -0.24, -0.64], "H247": [-0.09, 0.07, 0.27], "O207": [2.41, -0.17, -0.63], "O182": [1.07, 0.29, 1.7], "Si153": [2.28, 0.74, 0.7], "Si168": [-0.28, -1.92, -0.79], "In28": [0.27, 0.88, -2.41], "O193": [0.03, -2.47, 0.69], "O180": [-0.97, 2.42, -1.71], "O116": [-1.64, -1.25, 2.35], "O218": [0.9, -2.37, -1.79], "O120": [-0.7, -0.73, -3.32], "O134": [-1.77, -2.28, -1.11], "O195": [1.91, 2.22, 0.2], "Si143": [-1.02, -2.67, 1.89], "Si145": [0.94, 0.96, 3.2], "O185": [3.63, 0.76, 1.53], "O241": [2.07, 2.09, -2.38], "O95": [-3.34, 2.12, 1.23], "O204": [-4.02, 0.62, -1.1], "In36": [-2.15, -2.28, -3.06], "Si154": [2.29, -3.14, -2.17], "O136": [3.21, -2.79, -0.85], "Si164": [-4.44, 1.34, 0.3], "O233": [-3.82, -0.93, -3.3], "O102": [4.41, -1.77, 1.18], "Si156": [4.68, -2.44, -0.27], "O192": [-1.12, -4.43, -2.94], "O177": [5.45, -1.46, -1.29], "O87": [-3.43, -4.3, -1.75]}}, "other_routes_in_r²SCAN": ["Its end relaxed to quite another structure."], "run_times": ["r²SCAN relaxation in our DFT code (245 atoms): 64 s on 16 vCPUs (AMD EPYC).", "r²SCAN single point with a search for lower states in our DFT code, 4 runs (245 to 248 atoms): 118 to 128 s each on 16 vCPUs (AMD EPYC).", "sketches of the reaction's routes from a model of springs: 2 s on 2 vCPUs (AMD EPYC).", "searches for saddles and their ends with a learned potential, and not DFT (248 atoms): 50 s on one shared H100.", "r²SCAN single point in our DFT code, 2 runs (248 atoms): 36 to 42 s each on 16 vCPUs (AMD EPYC).", "r²SCAN relaxation of a reaction's end in our DFT code, 4 runs (248 atoms): 148 to 194 s each on 16 vCPUs (AMD EPYC).", "r²SCAN elastic band in our DFT code (248 atoms): 987 s on 16 vCPUs (AMD EPYC).", "HSE06 relaxation in our DFT code (245 atoms): 499 s on 16 vCPUs (AMD EPYC).", "HSE06 single point with a search for lower states in our DFT code, 4 runs (245 to 248 atoms): 36 to 38 s each on one H200.", "HSE06 relaxation of a reaction's end in our DFT code, 2 runs (248 atoms): 286 to 307 s each on 16 vCPUs (AMD EPYC).", "HSE06 elastic band in our DFT code (248 atoms): 2,187 s on 32 vCPUs (AMD EPYC).", "HISS single point with a search for lower states in our DFT code, 3 runs (248 atoms): 56 to 72 s each on one H100.", "HISS single point with a search for lower states in our DFT code (245 atoms): 61 s on one H200.", "RPBE single point with a search for lower states in our DFT code, 4 runs (245 to 248 atoms): 79 to 108 s each on 16 vCPUs (AMD EPYC).", "r²SCAN+rVV10 single point with a search for lower states in our DFT code, 4 runs (245 to 248 atoms): 104 to 113 s each on 16 vCPUs (AMD EPYC).", "r²SCAN displacements of hydrogen in our DFT code, 3 runs (248 atoms): 143 to 183 s each on 16 vCPUs (AMD EPYC)."]}